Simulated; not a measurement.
{"formula": "Ca6CuAg3", "space_group": "P2_1/m", "property": "plasma frequency and Fermi velocity", "method": {"name": "r²SCAN", "program": "The DFT code and BoltzTraP2 26.3.1", "known_error": "In our tests on 28 metals, its plasma frequencies missed the measured ones by 13% in the median and were mostly too high, most of all in the magnets Fe and FeSn, at 1.7 and 2.6 times the measured."}, "notes": ["BoltzTraP2 interpolated the bands from 5456 irreducible k-points. The sums over the Fermi surface are at 300 K, without spin–orbit coupling. The plasma frequency is Drude's, unscreened. All electrons are taken to have one mean free path λ, which isn't calculated. Correlations that make electrons heavier are left out."], "structure": {"cell": {"a": 11.202, "b": 4.217, "c": 13.564, "beta": 111.32}, "sites": [["Ca", "2e", 0.0191, 0.25, 0.3835], ["Ca", "2e", 0.0735, 0.25, 0.9036], ["Ca", "2e", 0.4045, 0.25, 0.5783], ["Ca", "2e", 0.6546, 0.25, 0.8952], ["Ca", "2e", 0.66, 0.25, 0.2078], ["Ca", "2e", 0.7435, 0.25, 0.6725], ["Cu", "2e", 0.4163, 0.25, 0.2794], ["Ag", "2e", 0.1561, 0.25, 0.1569], ["Ag", "2e", 0.4093, 0.25, 0.9676], ["Ag", "2e", 0.803, 0.25, 0.4644]], "relaxed_in": "r²SCAN", "starting_structure": "a calculated one from the Alexandria database"}, "values": {"plasma_frequency_eV": 2.72, "rms_fermi_velocity_1e5_m_per_s": 3.54, "resistivity_times_mean_free_path_1e-16_ohm_m2": 25.7, "lowest_plasma_frequency_eV": 2.54, "highest_plasma_frequency_eV": 3.0, "resistivity_times_mean_free_path_along_best_axis_1e-16_ohm_m2": 21.0, "resistivity_times_mean_free_path_along_worst_axis_1e-16_ohm_m2": 29.4}, "ground_state": {"method": "r²SCAN", "program": "dft", "energy_above_hull_meV_per_atom": 80, "magnetic_order": "none"}, "notes_on_the_results": {"notes": ["The plasma frequency is 3.00 eV along b, 2.60 at 8° from [101] and 2.54 at 3° from [10−1], with a root mean square of 2.72. On their own k-mesh, these sums have 0.67 states per eV and atom at the Fermi level.", "The resistivity times λ is 21.0 × 10⁻¹⁶ Ω m² along b, 28.5 at 4° from [101] and 29.4 at 15° from [10−1], with a harmonic mean of 25.7."]}, "run_times": {"this_property": ["r²SCAN single point with band energies, 17 runs (20 atoms, 80 k-points): from 28 s (bands at 44 k-points) to 4.8 min (bands at 909 k-points) on 16 vCPUs (Intel Xeon), summing to 37 min.", "BoltzTraP2, band interpolation and Boltzmann transport, 5 runs (20 atoms, 12 bands): from 3 s (44 irreducible k-points) to 19 s (1,956 irreducible k-points) on 4 vCPUs (AMD EPYC), summing to 37 s.", "BoltzTraP2, band interpolation and Boltzmann transport (20 atoms, 12 bands, 5,456 irreducible k-points): 86 s on 32 vCPUs (AMD EPYC).", "Together these used 11 vCPU-hours."]}}